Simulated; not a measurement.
{"formula": "ZrSe2", "space_group": "P-3m1", "property": "the optical frequencies, with the atoms that move in each", "method": {"name": "lattice dynamics at Γ, starting from the crystal as relaxed in RPBE", "program": "our DFT code", "run_in": "RPBE", "as_run": ["Our DFT code calculated the vibrations at Γ by perturbation theory in RPBE, for the relaxed crystal."], "in_general": "The harmonic frequencies at the zone centre of the primitive cell are calculated in the ground state's own method and magnetic order, for a metal or an insulator. They leave out the longitudinal shift, anharmonicity and the rest of the zone, so they can't show that a crystal is stable. Against 15 or more crystals' measurements, r²SCAN's and HSE06's highest frequency was typically 2 or 3% off, more if soft. Our DFT code gives the force constants, or VASP the forces on displaced atoms, from which our own scripts take them. The scripts impose the crystal's symmetry and the acoustic sum rule, and find the modes."}, "notes": ["Our DFT code calculated the vibrations at Γ by perturbation theory in RPBE, for the relaxed crystal."], "caution": "Some of these results are doubtful; see the notes after them.", "structure": {"cell": {"a": 3.838, "c": 8.202}, "sites": [["Zr", "1a", 0, 0, 0], ["Se", "2d", "1/3", "2/3", 0.1931]], "relaxed_in": "RPBE", "starting_structure": "a calculated one from the Materials Project"}, "values": {"lowest_optical_vibration_at_Γ_in_cm⁻¹": 88, "highest_vibration_at_Γ_without_the_longitudinal_shift_in_cm⁻¹": 239}, "notes_on_the_results": {"notes": ["Optical vibrations at Γ in cm⁻¹, each with the element that has the largest share of its kinetic energy: 88 (×2, 63% Zr), 136 (×2, 100% Se), 180 (100% Se), 239 (63% Zr). In a polar crystal these are the transverse frequencies.", "Each element's frequency in cm⁻¹, if one of its atoms moved in every primitive cell, all in step, with the other atoms held, as a root mean square over sites and directions: Zr 124 and Se 126. That leaves out the forces between an atom and its own copies, the nearest 3.8 Å away, so an atom that moved alone could be far faster. The root mean square of all the frequencies at Γ, with the three acoustic ones as zero, is 126 cm⁻¹."], "on_the_method": {"caveats": ["Its layers, chains or molecules are all but unbound in this functional, so its volume probably depends on where the relaxation stopped."]}}, "run_times": {"this_calculation": ["Our DFT code, RPBE DFPT Γ-point phonons with their ground state (3 atoms, 243 k-points): 9 s on 4 vCPUs (AMD EPYC)."]}}